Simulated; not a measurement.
{"formula": "MgMn4O8", "space_group": "Imm2", "property": "orbital make-up of the electronic states", "method": {"name": "r²SCAN+U (U = 1.7 eV on Mn), with Löwdin's projections of the states", "program": "our DFT code", "known_error": "In our tests on eleven compounds of Cr to Ni, VASP's U, which acts on other orbitals than our DFT code's, gave the d states 1 to 9 points more of the valence edge, in one made the lowest empty state another band's, and moved the d states' centre up by up to 0.4 eV and the anion's p down by up to 0.6 in the five where those were compared, while another choice of orbitals often changes a share by 10 to 60% of itself."}, "notes": ["Our DFT code projects the states on free atoms' orbitals, made orthogonal by Löwdin's method, and our own script averages over energy, so counts and shares are approximate.", "A shell's centre is the mean energy of the middle 80% of its filled states, over all its element's atoms, and its marks are the means around their 10% and 90% points. Its count includes its share of the bonds, so a formally empty shell has one too.", "What a shell has below the lowest energy that is counted, as in the 2s bands of N, O and F, is left out, so its count can be short.", "Energies are from the valence-band top, and states are counted down to −12 eV. A shell may have gaps between its marks, so its centre is a mean and needn't be a level. Weight in a distant band can pull a mark far out, and the centre too.", "The U lowers the filled states of the shell that it acts on and raises the empty ones, so these figures depend on its size.", "The shares of the highest filled and the lowest empty state are means over any states that are degenerate with them. Those within 0.3 eV can differ, since a flatter band nearby can outweigh that state.", "The rest of the states lies in shells that aren't named, such as most elements' outer s, or in no orbital, as between the atoms. Most metals' empty p shells aren't projected on, so their neighbours' counts and shares take in part of that weight.", "The remaining notes are on the crystal's structure and ground state.", "In our tests on oxides, the gap in r²SCAN with a U missed measured ones by 0.5 eV on average, and was about as often too wide as too narrow.", "r²SCAN+U can choose the wrong magnetic order, or give one to a crystal that really has none."], "caution": "The crystal's structure or ground state is in some doubt; see the notes after the results.", "structure": {"cell": {"a": 5.712, "b": 5.751, "c": 8.731}, "sites": [["Mg", "2a", 0, 0, 0], ["Mn", "4c", 0.2438, 0, 0.3648], ["Mn", "4d", 0, 0.2451, 0.6133], ["O", "4c", 0.223, 0, 0.5814], ["O", "4c", 0.2744, 0, 0.138], ["O", "4d", 0, 0.2148, 0.3618], ["O", "4d", 0, 0.2763, 0.8646]], "relaxed_in": "r²SCAN+U (U = 1.7 eV on Mn)", "starting_structure": "a calculated one from the Alexandria database"}, "values": {"filled_shells": {"Mn 3d": {"electrons_per_atom": 4.8, "centre_eV": -4.51, "lower_mark_eV": -6.7, "upper_mark_eV": -1.9}, "O 2p": {"electrons_per_atom": 5.0, "centre_eV": -4.0, "lower_mark_eV": -6.3, "upper_mark_eV": -1.9}}, "shares_within_0.3_eV_of_the_valence_band_top_percent": {"O 2p": 55, "Mn 3d": 42, "the rest": 3}, "shares_within_0.3_eV_of_the_conduction_band_bottom_percent": {"Mn 3d": 66, "O 2p": 27, "the rest": 7}, "shares_of_the_highest_filled_state_percent": {"O 2p": 60, "Mn 3d": 38, "the rest": 3}, "shares_of_the_lowest_empty_state_percent": {"Mn 3d": 56, "O 2p": 31, "the rest": 13}, "other_spins_edge_below_the_valence_band_top_eV": 0.09, "other_spins_edge_above_the_conduction_band_bottom_eV": 0.18, "top_and_bottom_have_opposite_spins": false}, "ground_state": {"method": "r²SCAN+U", "program": "our DFT code", "energy_above_hull_meV_per_atom": 60, "magnetic_order": "ferrimagnetic"}, "notes_on_the_results": {"notes": ["The remaining notes are on the crystal's structure and ground state.", "Another structure of this formula, one from the Materials Project in space group R-3m, lies 9 meV per atom below the crystal.", "In rougher runs, whose k-points may differ, another magnetic order lies only 2.3 meV per Mn above the one that is given, and has a gap in r²SCAN+U that is about 0.6 eV wider.", "In its magnetic order, a distortion strains the crystal by up to 0.4% and shifts atoms by up to 0.01 Å, which is averaged out in the structure that is given.", "The electrons with a U may settle in several states, and this is the lowest that a search found in this cell."]}, "run_times": {"this_property": ["Our DFT code, r²SCAN+U single point with density of states (13 atoms, 294 k-points, 2,028-point k-mesh for the density of states, spin-polarised): 4.1 min on 16 vCPUs (Intel Xeon)."]}}